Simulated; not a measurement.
{"material": "amorphous SiO₂/largely crystalline HfO₂ with an oxide layer of 50% Eu and 50% La", "family": "dipole layers between amorphous silica and largely crystalline hafnia", "design": {"dopant": "La", "codopant": "Eu", "share": 50}, "added_cations_1e14_per_cm2": {"Eu": 3.63, "La": 3.63}, "method": "Learned potentials made this structure. NEP89 quenched the two films, and PET-MAD relaxed them, and then, with every mass set to 25 u, melted the middle of the stack at 5000 K, held it at 3200 K for 4.5 ps, cooled it to 1400 K in 9 ps and then to 100 K, and relaxed it. r²SCAN in VASP at 420 eV (PAW, Γ point, dipole correction) then relaxed it for up to 12 steps, towards 0.12 eV/Å. Atoms tagged 0 stayed where the potentials put them, and those tagged 2 moved as one body. A threshold shift is the vacuum step of a blank, which is the same stack with a layer of HfO₂, less this stack's. The learned potential is poor for open 4f shells, so it melted Y in place of Eu, and only the DFT relaxation tells the two apart. There Eu is trivalent, with its 4f electrons held in the core, so their levels are left out of the gap. Our DFT code has no PAW file of Eu, Gd or Yb with 4f in the core, so VASP calculated these cells. The undoped ones are our DFT code's.", "check_against_measurements": "This method missed its check: for six elements, differences between mean shifts were 0.32 V off, where 0.25 was allowed and predicting no change gives 0.44. That supports a large change's direction, and not its size. The other quantities are unchecked. No measured shift was compared for Eu.", "limits": "There is no silicon channel, gate metal or fixed charge, and the layer was put at the interface by hand. The potentials have no explicit long-range electrostatics. PET-MAD's energies favour large dipoles more than r²SCAN's do, so it probably exaggerates differences between layers. The slab's free faces can set its gap. The melt's height is fixed by an assumed volume for each oxide, which the added thickness mostly repeats.", "note": "This is one small glass. Its step scatters from glass to glass by 0.6 to 1.2 V, depending on the layer, so only the mean of many is a prediction. A state's shares are of its weight inside VASP's PAW spheres, and another division would give other shares.", "zero_of_the_shifts": "The blank only adds HfO₂ to HfO₂, which should shift nothing, yet its vacuum step lies 0.26 ± 0.05 V from that of the stack with no layer, for an unknown cause. So the zero of these shifts is unsure by about that much, and those from the blank were mostly more negative than the measured ones.", "threshold_shift_of_all_cells_V": {"mean": -0.536, "standard_error": 0.068, "cells": 127, "mean_from_the_stack_with_no_layer": -0.275}, "r2SCAN": {"vacuum_step_hafnia_less_silica_eV": -0.837, "slab_gap_eV": 4.372, "highest_filled_state_shares": {"Si": 0.0, "O": 0.95, "Hf": 0.05, "Eu": 0.0, "La": 0.0}, "lowest_empty_state_shares": {"Si": 0.0, "O": 0.13, "Hf": 0.78, "Eu": 0.04, "La": 0.06}, "threshold_shift_V": -1.468, "largest_force_left_eV_per_angstrom": 0.326, "dopants": {"Eu": {"effective_coordination_number": 5.32, "oxygen_bond_angstrom": 2.3, "share_of_its_oxygens_on_Si": 0.53, "share_of_its_oxygens_on_Hf": 0.47}, "La": {"effective_coordination_number": 5.14, "oxygen_bond_angstrom": 2.401, "share_of_its_oxygens_on_Si": 0.44, "share_of_its_oxygens_on_Hf": 0.56}}, "Si_O_Si_bridges": 40, "oxygens_on_one_Si": 16, "O_O_bonds": 0}, "structure_from_the_learned_potentials": {"cell_angstrom": [10.5, 10.5, 30.0], "elements": "Si O Si Si Si O O Si O O Si O O O O O Si O Si O O O O Si O Si Si O O O O Si O O O Si Si Si O O O Si Si Si Si O Si O O O O O O Si O O Si O O O O O O O O O Si O O Si O O Hf Hf O O O O Hf O Hf O O O O O O O Hf O O O O Hf Hf O O O Hf Hf O O Hf Hf O O O Hf O O O O O O O Hf Hf O Hf O O O O O O O O Hf O Hf O Hf Hf O O Hf O Hf O Hf O Hf Hf O O O Eu O O O Eu La O O Eu Eu O La La O La O O O", "tags": "00010100000110000111010101100011010000111011011010101100001101001110101121222121112211121121222212212221221122112221221111221112121121122122111111111111111111111111", "positions_angstrom": [[4.517, 4.554, 6.486], [3.075, 4.313, 7.18], [4.161, 9.939, 6.503], [6.442, 7.176, 14.137], [8.043, 7.101, 6.569], [4.391, 0.92, 10.476], [4.951, 3.144, 5.83], [3.866, 0.668, 8.984], [1.1, 3.578, 8.846], [8.564, 9.489, 8.935], [5.426, 1.963, 6.847], [9.719, 10.147, 11.25], [7.98, 3.478, 12.688], [9.339, 2.092, 8.574], [1.422, 2.11, 6.739], [8.844, 5.83, 5.972], [1.598, 0.598, 7.32], [5.622, 6.736, 15.587], [5.627, 0.42, 11.43], [6.965, 0.108, 10.567], [9.036, 8.365, 6.631], [4.227, 4.867, 11.56], [6.899, 2.22, 7.412], [8.712, 6.039, 15.449], [2.257, 0.732, 8.798], [5.02, 6.266, 11.335], [8.293, 9.694, 10.491], [7.51, 6.721, 8.067], [4.508, 1.939, 8.201], [8.569, 0.456, 6.678], [3.072, 8.254, 13.299], [9.54, 8.769, 12.334], [5.689, 4.797, 7.593], [2.976, 2.716, 12.672], [2.621, 10.382, 6.284], [6.006, 6.187, 8.365], [9.541, 4.578, 6.688], [8.461, 1.982, 7.193], [3.953, 7.429, 10.991], [5.895, 6.08, 9.977], [8.146, 8.397, 11.477], [9.264, 9.726, 7.468], [3.897, 4.024, 12.911], [2.548, 9.266, 14.54], [1.624, 3.633, 7.293], [4.994, 9.613, 12.123], [6.672, 2.77, 13.359], [5.227, 0.574, 6.032], [7.888, 6.426, 14.091], [0.638, 4.596, 6.429], [10.095, 1.921, 13.096], [5.017, 7.252, 7.645], [7.113, 2.067, 14.76], [3.616, 8.758, 11.844], [9.304, 4.631, 8.322], [4.519, 5.859, 5.495], [5.155, 7.275, 6.018], [0.322, 10.137, 7.512], [10.296, 6.208, 15.29], [5.738, 6.697, 12.739], [6.736, 7.377, 5.634], [1.46, 9.963, 17.279], [4.384, 8.617, 5.597], [4.37, 9.854, 8.143], [0.168, 7.671, 12.213], [9.865, 3.37, 10.812], [9.614, 3.368, 12.476], [8.979, 3.137, 6.171], [2.5, 9.614, 11.109], [10.008, 3.449, 9.207], [3.026, 4.999, 13.932], [0.092, 4.447, 13.148], [3.709, 2.869, 22.984], [1.89, 6.563, 20.327], [8.952, 1.458, 22.499], [3.711, 1.497, 24.459], [1.962, 3.987, 22.682], [3.545, 7.906, 20.641], [0.21, 2.872, 22.98], [6.583, 2.952, 20.674], [5.344, 1.145, 20.379], [0.065, 1.627, 15.92], [5.457, 1.458, 22.498], [3.707, 6.757, 24.43], [8.433, 7.186, 16.592], [0.275, 5.422, 19.772], [7.288, 7.823, 20.809], [1.964, 9.244, 22.67], [4.912, 4.09, 19.562], [6.483, 8.746, 14.504], [7.209, 4.318, 24.503], [8.197, 5.47, 19.185], [3.706, 4.315, 24.505], [0.212, 8.127, 22.951], [5.457, 5.465, 24.068], [8.958, 3.984, 22.688], [9.232, 8.335, 18.847], [3.715, 9.553, 24.489], [8.962, 0.202, 24.076], [0.096, 0.979, 17.834], [5.457, 3.985, 22.693], [0.211, 4.317, 24.497], [7.212, 8.124, 22.955], [2.007, 1.578, 20.412], [0.208, 6.757, 24.422], [5.455, 6.712, 22.476], [10.028, 3.059, 18.078], [9.077, 6.975, 20.268], [5.466, 9.242, 22.674], [1.961, 6.717, 22.472], [2.992, 4.922, 19.35], [7.968, 4.804, 16.204], [7.206, 1.499, 24.46], [0.213, 9.555, 24.489], [0.211, 1.498, 24.45], [7.893, 9.77, 18.319], [3.713, 8.124, 22.952], [7.206, 6.757, 24.431], [5.478, 8.911, 16.302], [3.794, 2.757, 20.85], [5.153, 2.191, 18.691], [9.356, 9.371, 13.794], [8.953, 6.713, 22.473], [7.216, 9.554, 24.494], [3.845, 2.955, 15.84], [6.588, 7.998, 18.007], [0.971, 0.07, 19.693], [1.961, 5.465, 24.061], [9.299, 10.037, 16.799], [7.206, 2.871, 22.986], [8.804, 0.922, 18.96], [7.051, 5.961, 17.661], [8.959, 5.465, 24.063], [4.275, 8.737, 18.112], [0.338, 7.786, 20.913], [5.464, 0.203, 24.078], [1.965, 1.461, 22.497], [1.178, 4.086, 18.413], [8.962, 9.242, 22.671], [1.965, 0.203, 24.075], [0.43, 2.792, 20.845], [2.488, 9.346, 18.84], [5.462, 8.008, 19.802], [1.928, 2.221, 18.472], [5.618, 4.383, 17.553], [3.835, 9.598, 15.473], [8.957, 0.662, 14.828], [6.058, 1.595, 12.42], [3.582, 0.181, 20.144], [1.928, 0.133, 13.905], [5.693, 2.27, 16.561], [1.458, 0.932, 11.698], [6.509, 0.039, 16.859], [1.664, 7.534, 18.558], [1.138, 6.418, 13.604], [0.062, 8.104, 16.829], [5.402, 3.777, 13.597], [1.695, 2.701, 14.832], [8.807, 3.14, 19.953], [5.554, 6.031, 19.423], [3.785, 5.246, 16.193], [6.344, 10.048, 19.763], [1.648, 4.6, 16.616], [1.579, 8.129, 15.2]]}, "structure_after_r2SCAN": {"cell_angstrom": [10.5, 10.5, 30.0], "elements": "Si O Si Si Si O O Si O O Si O O O O O Si O Si O O O O Si O Si Si O O O O Si O O O Si Si Si O O O Si Si Si Si O Si O O O O O O Si O O Si O O O O O O O O O Si O O Si O O Hf Hf O O O O Hf O Hf O O O O O O O Hf O O O O Hf Hf O O O Hf Hf O O Hf Hf O O O Hf O O O O O O O Hf Hf O Hf O O O O O O O O Hf O Hf O Hf Hf O O Hf O Hf O Hf O Hf Hf O O O Eu O O O Eu La O O Eu Eu O La La O La O O O", "tags": "00010100000110000111010101100011010000111011011010101100001101001110101121222121112211121121222212212221221122112221221111221112121121122122111111111111111111111111", "positions_angstrom": [[4.517, 4.554, 6.486], [3.075, 4.313, 7.18], [4.161, 9.939, 6.503], [6.224, 7.062, 14.076], [8.043, 7.101, 6.569], [4.365, 0.882, 10.481], [4.951, 3.144, 5.83], [3.866, 0.668, 8.984], [1.1, 3.578, 8.846], [8.564, 9.489, 8.935], [5.426, 1.963, 6.847], [9.612, 9.986, 11.302], [7.836, 3.341, 12.579], [9.339, 2.092, 8.574], [1.422, 2.11, 6.739], [8.844, 5.83, 5.972], [1.598, 0.598, 7.32], [5.38, 6.643, 15.515], [5.55, 0.253, 11.409], [6.883, -0.032, 10.536], [9.036, 8.365, 6.631], [4.126, 4.69, 11.451], [6.899, 2.22, 7.412], [8.469, 5.903, 15.381], [2.257, 0.732, 8.798], [4.865, 6.126, 11.267], [8.217, 9.57, 10.48], [7.51, 6.721, 8.067], [4.508, 1.939, 8.201], [8.569, 0.456, 6.678], [2.926, 8.154, 13.198], [9.44, 8.534, 12.278], [5.689, 4.797, 7.593], [2.809, 2.583, 12.598], [2.621, 10.382, 6.284], [6.006, 6.187, 8.365], [9.541, 4.578, 6.688], [8.461, 1.982, 7.193], [3.756, 7.248, 10.903], [5.834, 6.04, 9.963], [8.044, 8.224, 11.392], [9.264, 9.726, 7.468], [3.761, 3.873, 12.819], [2.4, 9.138, 14.457], [1.624, 3.633, 7.293], [4.891, 9.41, 11.988], [6.561, 2.623, 13.308], [5.227, 0.574, 6.032], [7.643, 6.27, 14.02], [0.638, 4.596, 6.429], [9.936, 1.761, 12.994], [5.017, 7.252, 7.645], [7.025, 1.986, 14.721], [3.474, 8.609, 11.729], [9.304, 4.631, 8.322], [4.519, 5.859, 5.495], [5.155, 7.275, 6.018], [0.322, 10.137, 7.512], [10.047, 6.113, 15.209], [5.512, 6.586, 12.688], [6.736, 7.377, 5.634], [1.257, 9.886, 17.186], [4.384, 8.617, 5.597], [4.37, 9.854, 8.143], [0.072, 7.461, 12.03], [9.823, 3.328, 10.796], [9.474, 3.227, 12.43], [8.979, 3.137, 6.171], [2.417, 9.531, 10.99], [10.008, 3.449, 9.207], [2.923, 4.877, 13.83], [-0.072, 4.268, 13.187], [3.422, 2.737, 22.861], [1.612, 6.454, 20.213], [8.665, 1.326, 22.376], [3.424, 1.365, 24.336], [1.675, 3.855, 22.559], [3.27, 7.789, 20.528], [-0.077, 2.741, 22.857], [6.325, 2.812, 20.589], [5.07, 1.03, 20.279], [-0.143, 1.467, 15.824], [5.171, 1.327, 22.375], [3.42, 6.625, 24.306], [8.149, 7.056, 16.506], [0.021, 5.319, 19.614], [7.004, 7.701, 20.704], [1.677, 9.112, 22.547], [4.64, 3.97, 19.468], [6.312, 8.634, 14.444], [6.923, 4.186, 24.38], [7.918, 5.354, 19.113], [3.419, 4.183, 24.382], [-0.074, 7.995, 22.828], [5.171, 5.333, 23.945], [8.671, 3.852, 22.565], [8.94, 8.214, 18.775], [3.428, 9.421, 24.366], [8.675, 0.071, 23.953], [-0.151, 0.873, 17.745], [5.17, 3.853, 22.569], [-0.075, 4.185, 24.374], [6.925, 7.992, 22.832], [1.736, 1.458, 20.305], [-0.078, 6.625, 24.299], [5.168, 6.58, 22.353], [9.787, 2.93, 17.966], [8.798, 6.857, 20.174], [5.18, 9.11, 22.55], [1.675, 6.585, 22.349], [2.73, 4.804, 19.22], [7.726, 4.673, 16.149], [6.92, 1.367, 24.337], [-0.073, 9.423, 24.366], [-0.076, 1.366, 24.326], [7.646, 9.672, 18.271], [3.427, 7.993, 22.829], [6.92, 6.625, 24.308], [5.272, 8.787, 16.24], [3.518, 2.646, 20.742], [4.886, 2.086, 18.609], [9.277, 9.014, 13.79], [8.667, 6.582, 22.35], [6.929, 9.422, 24.371], [3.607, 2.879, 15.743], [6.333, 7.874, 17.934], [0.706, -0.037, 19.577], [1.674, 5.333, 23.938], [9.065, 9.921, 16.759], [6.92, 2.739, 22.862], [8.543, 0.829, 18.868], [6.794, 5.849, 17.585], [8.672, 5.333, 23.94], [4.022, 8.625, 17.997], [0.059, 7.643, 20.805], [5.178, 0.071, 23.954], [1.678, 1.329, 22.374], [0.922, 3.972, 18.302], [8.675, 9.11, 22.548], [1.678, 0.071, 23.951], [0.163, 2.673, 20.741], [2.243, 9.246, 18.746], [5.198, 7.884, 19.7], [1.673, 2.119, 18.385], [5.367, 4.282, 17.478], [3.689, 9.534, 15.361], [8.765, 0.427, 14.712], [6.009, 1.342, 12.475], [3.313, 0.081, 20.028], [1.721, -0.026, 13.817], [5.488, 2.148, 16.451], [1.322, 0.808, 11.649], [6.298, -0.108, 16.792], [1.415, 7.444, 18.474], [1.009, 6.274, 13.546], [-0.166, 7.984, 16.741], [5.26, 3.587, 13.493], [1.465, 2.599, 14.769], [8.553, 3.033, 19.852], [5.272, 5.916, 19.323], [3.546, 5.144, 16.147], [6.066, 9.935, 19.666], [1.391, 4.489, 16.501], [1.495, 7.965, 15.154]]}, "run_times": ["melt and quench of 2 cells with the learned potential PET-MAD, 64 runs (164 atoms): 2,066 to 4,894 s each on 4 vCPUs (AMD EPYC, Intel Xeon).", "r²SCAN relaxation in VASP, 127 runs (164 atoms): 2,316 to 6,812 s each on 16 vCPUs (AMD EPYC, Intel Xeon).", "HSE06 single point in VASP, 4 runs (164 atoms): 1,960 to 2,099 s each on 16 vCPUs (AMD EPYC)."]}